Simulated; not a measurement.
{"formula": "Gd4Hf3O12", "space_group": "P-1", "property": "refractive index and optical absorption", "method": {"name": "r²SCAN by independent particles, moved to HSE06's gap, without excitons, local fields, phonons or spin–orbit coupling", "program": "dft", "known_error": "We have no test on magnets, and in our tests on 54 other crystals with direct gaps over 1.2 eV, it missed the refractive index measured below the gap by 3% on average."}, "notes": ["In a magnet one shift for all transitions is crude, and those within an ion's own shell, which colour many such crystals, are missing. r²SCAN misplaces the f levels of Gd, so the transitions from or to them are unreliable.", "The onsets share the error of HSE06's gap. In our tests on 19 crystals other than halides to which it gave over 6 eV, HSE06 missed the measured gap, mostly an edge of absorption, by 0.65 eV on average, and was usually too narrow.", "The remaining notes are on the crystal's structure and ground state.", "The gap in r²SCAN is typically 20 to 30% too narrow, by our tests.", "r²SCAN can choose the wrong magnetic order, or give one to a crystal that really has none."], "caution": "The crystal's structure or ground state is in some doubt; see the notes after the results.", "structure": {"cell": {"a": 6.347, "b": 6.406, "c": 6.63, "alpha": 99.9, "beta": 97.92, "gamma": 99.96}, "sites": [["Gd", "2i", 0.3003, 0.1344, 0.6093], ["Gd", "2i", 0.384, 0.6996, 0.8677], ["Hf", "1a", 0, 0, 0], ["Hf", "2i", 0.1527, 0.6004, 0.334], ["O", "2i", 0.0114, 0.6813, 0.8724], ["O", "2i", 0.0797, 0.9045, 0.2949], ["O", "2i", 0.1668, 0.4303, 0.5738], ["O", "2i", 0.3116, 0.0638, 0.9412], ["O", "2i", 0.4056, 0.8079, 0.5623], ["O", "2i", 0.4117, 0.584, 0.1824]], "relaxed_in": "r²SCAN", "starting_structure": "a guess, made by putting other elements into another crystal's structure, and relaxing or resizing it with learned potentials"}, "values": {"refractive_index_at_long_wavelengths": 2.0, "electronic_permittivity": 3.99, "refractive_index_at_589_nm": 2.03, "refractive_index_at_589_nm_by_polarisation": {"at 42° from c": 2.01, "at 36° from a": 2.03, "at 31° from b": 2.05}, "birefringence_at_long_wavelengths": 0.034, "birefringence_at_589_nm": 0.037, "abbe_number": 47, "onset_of_direct_absorption_at_1_per_μm_eV": 6.11, "onset_above_band_gap_eV": 0.06, "onset_of_direct_absorption_at_10_per_μm_eV": 6.44, "direct_absorption_at_589_nm_per_μm": 0, "efficiency_of_an_ideal_solar_cell_0.5_μm_thick_by_direct_absorption_percent": 0.0}, "ground_state": {"method": "r²SCAN", "program": "dft", "energy_above_hull_meV_per_atom": 0, "magnetic_order": "antiferromagnetic", "kind_of_order_is_decided_in_this_method": false}, "notes_on_the_results": {"notes": ["Every transition is moved up by 1.26 eV, which makes the least direct gap 6.06 eV, as in HSE06. That is also its band gap.", "The transition across r²SCAN's least direct gap is weak: its Kane energy 2|p|²/m is 0.13 eV, as a mean over polarisations. The first transition at that point whose mean Kane energy is 1 eV or more lies 0.95 eV higher.", "Some polarisation reaches 1 per μm at 6.10 eV, and at 6.19 eV all of them do, a spread of 0.09 eV. The first polarisation lies at 41° from b and the last at 41° from a, 86° apart.", "Up to 13 eV, the mean ε₂, smoothed, has peaks of 5.3 at 8.3 eV and 5.6 at 10.5 eV.", "The remaining notes are on the crystal's structure and ground state.", "Learned potentials relaxed some other structures of this formula and put them higher, and DFT didn't calculate them, so one may still be lower.", "The magnetic order is undecided, since the lowest states are too close to rank with confidence."]}, "run_times": {"this_property": ["HSE06 single point with band energies (38 atoms, 12 k-points, bands at 7 k-points, spin-polarised): 2.2 min on 32 vCPUs (Intel Xeon).", "r²SCAN single point with independent-particle optics, 2 runs (38 atoms, 84 k-points, spin-polarised): 2.6 min (1 k-point for the optics, 197 empty bands) and 48 min (237 empty bands) on 16 vCPUs.", "Together these used 15 vCPU-hours."]}}